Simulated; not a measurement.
{"formula": "Cr5Te2Se6", "space_group": "C2/m", "property": "orbital make-up of the electronic states", "method": {"name": "r²SCAN, with Löwdin's projections of the states", "program": "our DFT code", "known_error": "In our tests on 61 crystals, our DFT code and VASP agreed within 0.05 eV on a centre and 1 point on a share nine times in ten, but another choice of orbitals often changes a share by 10 to 60% of itself, and typically moves a centre by 0.1 eV, or by 0.3 for an early metal's d and 0.7 for a metal's p."}, "notes": ["Our DFT code projects the states on free atoms' orbitals, made orthogonal by Löwdin's method, and our own script averages over energy, so counts and shares are approximate.", "A shell's centre is the mean energy of the middle 80% of its filled states, over all its element's atoms, and its marks are the means around their 10% and 90% points. Its count includes its share of the bonds, so a formally empty shell has one too.", "Energies are from the Fermi level, and states are counted down to −17 eV. A shell may have gaps between its marks, so its centre is a mean and needn't be a level. Weight in a distant band can pull a mark far out, and the centre too.", "Densities of states are of both spins, and are converged to about 5%, except beside narrow peaks and in dips. Those at the Fermi level are averaged over about 0.1 eV, so beside a steep edge they take in its tail.", "The rest of the states lies in shells that aren't named, such as most elements' outer s, or in no orbital, as between the atoms. Most metals' empty p shells aren't projected on, so their neighbours' counts and shares take in part of that weight.", "These states are calculated without spin–orbit coupling, which would split Se 4p and Te 5p.", "The remaining notes are on the crystal's structure and ground state.", "Without a U, r²SCAN can turn an insulating sulfide or selenide with moments into a metal, as r²SCAN did GaV₄S₈ in our tests, though most such metals had no gap in HSE06 either.", "r²SCAN can give a metal moments that are too large, or that the real one lacks, and can choose the wrong order.", "r²SCAN's large moments on Cr made several metals' volumes over 5% too large in our tests."], "caution": "The crystal's structure or ground state is in some doubt; see the notes after the results.", "values": {"filled_shells": {"Cr 3d": {"electrons_per_atom": 4.8, "centre_eV": -2.15, "lower_mark_eV": -4.6, "upper_mark_eV": -0.8}, "Te 5s": {"electrons_per_atom": 1.8, "centre_eV": -10.82, "lower_mark_eV": -11.2, "upper_mark_eV": -7.5}, "Te 5p": {"electrons_per_atom": 4.3, "centre_eV": -2.27, "lower_mark_eV": -4.6, "upper_mark_eV": -0.6}, "Se 4p": {"electrons_per_atom": 4.6, "centre_eV": -3.12, "lower_mark_eV": -5.0, "upper_mark_eV": -1.0}}, "states_at_the_fermi_level_per_eV_per_atom": 0.32, "mean_states_per_eV_per_atom_in_ranges_from_the_fermi_level": {"−1.5 to 0 eV": 0.79, "−0.3 to 0 eV": 0.39, "0 to 0.3 eV": 0.22, "0 to 1.5 eV": 0.22}, "shares_at_the_fermi_level_percent": {"Se 4p": 41, "Cr 3d": 34, "Te 5p": 19, "the rest": 5}, "states_at_the_fermi_level_per_eV_per_atom_of_its_element": {"Cr 3d": 0.28, "Te 5s": 0.009, "Te 5p": 0.4, "Se 4p": 0.29}}, "structure": {"cell": {"a": 11.835, "b": 7.356, "c": 8.718, "beta": 132.57}, "sites": [["Cr", "2a", 0, 0, 0], ["Cr", "4h", 0, 0.2576, 0.5], ["Cr", "4i", 0.2643, 0, 0.0014], ["Te", "4i", 0.4388, 0, 0.6637], ["Se", "4i", 0.0243, 0, 0.3219], ["Se", "8j", 0.2154, 0.2377, 0.1654]], "relaxed_in": "r²SCAN", "starting_structure": "a calculated one from the Open Quantum Materials Database"}, "ground_state": {"method": "r²SCAN", "program": "our DFT code", "energy_above_hull_meV_per_atom": 40, "magnetic_order": "ferromagnetic"}, "notes_on_the_results": {"notes": ["Within 1.5 eV of the Fermi level the density of states, per eV and atom and averaged over about 0.1 eV, is highest (1.26) at −1.45 eV. Within 1.5 eV of the Fermi level it is lowest (0.12) at +0.35 eV.", "The remaining notes are on the crystal's structure and ground state.", "Another structure of this formula, one from OQMD in space group C2/m too but with its atoms arranged differently, lies 19 meV per atom below the crystal."]}, "run_times": {"this_property": ["Our DFT code, r²SCAN single point with density of states (13 atoms, 7×7×7 k-mesh, 12×12×12 k-mesh for the density of states, spin-polarised): 5.4 min on 16 vCPUs (Intel Xeon)."]}}